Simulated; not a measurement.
{"formula": "Ba4PoSe3", "space_group": "Pmmm", "property": "orbital make-up of the electronic states", "method": {"name": "r²SCAN+rVV10, with Löwdin's projections of the states", "program": "our DFT code", "known_error": "In our tests on 61 crystals, our DFT code and VASP agreed within 0.05 eV on a centre and 1 point on a share nine times in ten, but another choice of orbitals often changes a share by 10 to 60% of itself, and typically moves a centre by 0.1 eV, or by 0.3 for an early metal's d and 0.7 for a metal's p."}, "notes": ["Our DFT code projects the states on free atoms' orbitals, made orthogonal by Löwdin's method, and our own script averages over energy, so counts and shares are approximate.", "A shell's centre is the mean energy of the middle 80% of its filled states, over all its element's atoms, and its marks are the means around their 10% and 90% points. Its count includes its share of the bonds, so a formally empty shell has one too.", "Energies are from the valence-band top, and states are counted down to −17 eV. A shell may have gaps between its marks, so its centre is a mean and needn't be a level. Weight in a distant band can pull a mark far out, and the centre too.", "The shares of the highest filled and the lowest empty state are means over any states that are degenerate with them. Those within 0.3 eV can differ, since a flatter band nearby can outweigh that state.", "The rest of the states lies in shells that aren't named, such as most elements' outer s, or in no orbital, as between the atoms. Most metals' empty p shells aren't projected on, so their neighbours' counts and shares take in part of that weight.", "The empty d shell of Ba is projected on for the shares, and not for the counts.", "The d shell of Ba is wide enough to take in part of the neighbours' states, so its weight in the filled states can be too high.", "These states are calculated without spin–orbit coupling, which would split Ba 5p, Po 6p and Se 4p.", "The remaining notes are on the crystal's structure and ground state.", "Nearly all the compounds of Po from which the hull is built are copies of like elements' compounds, so a missing competing phase is likelier than usual.", "Without spin–orbit coupling, the gap in r²SCAN+rVV10 of a compound of Pb, Bi or Po can be far wider than the real one, as it is in PbTe and Bi₂Te₃.", "With spin–orbit coupling a gap in r²SCAN+rVV10 is usually too narrow, so it needn't be nearer the real one than the gap without."], "values": {"filled_shells": {"Ba 5p": {"electrons_per_atom": 6.0, "centre_eV": -12.45, "lower_mark_eV": -12.9, "upper_mark_eV": -11.6}, "Po 6p": {"electrons_per_atom": 5.4, "centre_eV": -0.88, "lower_mark_eV": -1.8, "upper_mark_eV": -0.3}, "Se 4p": {"electrons_per_atom": 5.5, "centre_eV": -1.2, "lower_mark_eV": -1.9, "upper_mark_eV": -0.7}}, "shares_within_0.3_eV_of_the_valence_band_top_percent": {"Po 6p": 64, "Se 4p": 23, "Ba 5d": 10, "the rest": 3}, "shares_within_0.3_eV_of_the_conduction_band_bottom_percent": {"Ba 5d": 95, "Se 4p": 2, "Po 6p": 1, "the rest": 2}, "shares_of_the_highest_filled_state_percent": {"Po 6p": 69, "Se 4p": 25, "Ba 5d": 3, "the rest": 3}, "shares_of_the_lowest_empty_state_percent": {"Ba 5d": 98, "the rest": 2}}, "structure": {"cell": {"a": 4.756, "b": 6.772, "c": 9.557}, "sites": [["Ba", "1a", 0, 0, 0], ["Ba", "1c", 0, 0, 0.5], ["Ba", "2t", 0.5, 0.5, 0.2664], ["Po", "1e", 0, 0.5, 0], ["Se", "1g", 0, 0.5, 0.5], ["Se", "2s", 0.5, 0, 0.2541]], "relaxed_in": "r²SCAN+rVV10", "starting_structure": "a guess, made by putting other elements into another crystal's structure, with its cell estimated from like compounds, by learned potentials and a fit to DFT's volumes"}, "ground_state": {"method": "r²SCAN+rVV10", "program": "our DFT code", "energy_above_hull_meV_per_atom": 32, "magnetic_order": "none"}, "notes_on_the_results": {"notes": ["The highest energy at which Ba 5p holds most of the states is −12.22 eV, and the next band begins 0.60 eV above that."]}, "run_times": {"this_property": ["Our DFT code, r²SCAN+rVV10 single point with density of states, 2 runs (8 atoms, 72 k-points, 576-point k-mesh for the density of states): 22 to 36 s each on 16 vCPUs (Intel Xeon).", "Of these, the runs added for the analysis of the shells (methods run: r²SCAN+rVV10) used 5.9 vCPU-minutes.", "Of these, the runs added for the analysis of the band edges (methods run: r²SCAN+rVV10) used 9.6 vCPU-minutes.", "A calculation may also rest on runs that weren't added for it."]}}